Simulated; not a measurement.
{"material": "amorphous Si₇₇P₂₃ oxide", "nominal_atomic_percent": {"O": 67.9, "P": 7.38, "Si": 24.72}, "how_its_cells_were_made": "The learned potential PET-MAD-S 1.6 cooled 6 melts of about 102 atoms (starting temperature 4200 to 4500 K) at 92 to 99 K/ps, with its pressure corrected to DFT's, to 45% of their starting temperature, and then to 300 K in a few ps. VASP, in r²SCAN+rVV10 without spin, then relaxed each glass's atoms and volume at 0 K. Springs kept the hot anions from pairing. So fast a quench leaves more disorder than a real glass has, and the composition may really crystallise or unmix.", "cells": 6, "density": {"method": "The volume that VASP's r²SCAN+rVV10 gave after the learned potential's quench.", "known_error": "It was 4% from the measured density (root mean square) in 45 oxide glasses and dense films.", "g_per_cm3": 2.36}, "thermal_conductivity": {"method": "Calculated by the harmonic theory of Allen and Feldman, in r²SCAN+rVV10 without spin, by our plane-wave PAW DFT code. That relaxed each cell's atoms again at its volume, to 0.003 eV/Å, and found its force constants by perturbation theory, at 500 eV and Γ. They were interpolated to 4×4×4 wavevectors, with the long-ranged forces of the Born charges. A mode's diffusivity sums its couplings to the others by the heat flux, and we gave that sum's delta function a Gaussian's standard deviation of 1.5 to 1.6 meV, which is four spacings of the lower half of the modes. The modes have Bose–Einstein statistics, and the structure is frozen at every temperature. Anharmonicity, the long free paths of sound waves, any electrons' heat and a film's interfaces are left out.", "known_error": "It usually reads low, and it failed its check on films. For about 55 bulk oxide glasses at room temperature, it gave a median 0.8 of the measured value, and 0.65 to 1.1 for eight in ten. About a quarter of those were measured as diffusivities, which we multiplied by our own heat capacities. For 19 oxide and nitride films the median was 0.8 too, but that range was 0.5 to 1.6, and it predicted the changes between one laboratory's films no better than assuming none. In–Zn and In–Ga–Zn oxides read 0.45 to 0.75, and no oxide of Hf or Zr could be checked. Other temperatures are nearly unchecked, and the cold values can be much lower still, as Si₃N₄'s was at 100 K.", "numerical_tests": "In tests on three to fourteen oxide cells each, other k-points, a higher cutoff or HSE06 moved the value at 300 K by under 2%. Twice the atoms moved Al₂O₃'s by 2%, and SiO₂'s by −1 ± 8%. VASP's force constants, with our own sum, agreed within 3% in two cells.", "at_300_k_w_per_m_k": 0.873, "its_standard_error_over_the_cells": 0.03, "by_cell_at_300_k_w_per_m_k": {"1": 0.792, "2": 0.89, "3": 0.777, "4": 0.93, "5": 0.961, "6": 0.89}, "thermal_diffusivity_at_300_k_mm2_per_s": 0.506, "by_temperature_w_per_m_k": {"100 K": 0.436, "150 K": 0.604, "200 K": 0.722, "250 K": 0.808, "300 K": 0.873, "400 K": 0.964, "500 K": 1.02, "600 K": 1.06}}, "minimum_thermal_conductivity": {"method": "Cahill and Pohl's formula, for comparison, with the speeds of sound from Voigt's averages of VASP's r²SCAN+rVV10 elastic constants. For those a learned potential proposed how the ions follow a strain.", "known_error": "For about 75 oxides and nitrides, the value at 300 K was a median 1.0 times the measured one, and 0.7 to 1.6 for eight in ten. Such cells' Young's moduli average about a fifth under the measured ones, so the speeds are probably a tenth low.", "longitudinal_and_transverse_speeds_km_per_s": [5.44, 3.35], "at_300_k_w_per_m_k": 1.0, "at_high_temperature_w_per_m_k": 1.2}, "thermodynamics": {"method": "Our harmonic sums over the same r²SCAN+rVV10 modes of our DFT code, at constant volume.", "known_error": "They weren't checked against measurements. They leave out anharmonicity, expansion, the glass transition and the configurational entropy.", "heat_capacity_j_per_g_k": {"100 K": 0.264, "150 K": 0.411, "200 K": 0.537, "250 K": 0.642, "300 K": 0.731, "400 K": 0.868, "500 K": 0.964, "600 K": 1.03}, "vibrational_entropy_at_300_k_j_per_k_and_mole_of_atoms": 14.2, "zero_point_energy_mev_per_atom": 106.0}, "vibrations": {"method": "Our sums over the same harmonic r²SCAN+rVV10 modes and Allen–Feldman diffusivities of our DFT code, with the cells pooled. A participation ratio is 1 where all atoms share a mode's energy equally.", "known_error": "They weren't checked against measurements. In four cells of various glasses, VASP's wavenumbers agreed within about 5 cm⁻¹ (root mean square). So small a cell describes the lowest band poorly, and overstates a localised mode's participation ratio.", "columns": ["per cent of the modes", "their mean diffusivity in mm²/s", "per cent of the conductivity at 300 K", "their mean participation ratio at Γ", "per cent of the infrared intensity at Γ, by the Born charges of every cell"], "by_wavenumber_per_cm": {"0 to 100": [6.7, 0.851, 18.8, 0.47, 0.1], "100 to 200": [11.2, 0.748, 27.0, 0.49, 0.3], "200 to 300": [11.1, 0.593, 19.5, 0.48, 0.7], "300 to 400": [12.7, 0.451, 15.4, 0.48, 3.8], "400 to 500": [12.0, 0.296, 8.3, 0.44, 11.6], "500 to 600": [6.1, 0.263, 3.1, 0.37, 3.7], "600 to 700": [4.8, 0.345, 2.6, 0.37, 2.2], "700 to 800": [6.3, 0.301, 2.4, 0.31, 3.9], "800 to 900": [6.6, 0.17, 1.2, 0.22, 5.1], "900 to 1000": [2.5, 0.061, 0.1, 0.08, 10.2], "1000 to 1100": [7.4, 0.155, 0.6, 0.17, 35.3], "1100 to 1200": [7.3, 0.238, 0.7, 0.23, 16.2], "1200 to 1300": [3.3, 0.214, 0.2, 0.13, 4.0], "1300 to 1400": [1.9, 0.057, 0.0, 0.04, 2.9], "1400 to 1500": [0.1, 0.015, 0.0, 0.03, 0.1]}}, "dielectric_response": {"method": "Perturbation theory in r²SCAN+rVV10 by our DFT code, on a shifted 2×2×2 mesh, with the ions' part from the harmonic modes at Γ. One soft mode can dominate that part in a cell, so these are medians over every cell.", "known_error": "These weren't themselves checked against measurements. In 356 oxide cells both constants were a median 2% above those of a method in VASP, whose static constant erred by about 25% against measured oxides. That one was 1.6 to 1.8 times too high for five of nine films with much La or Zr, and only 0.4 to 0.6 of the four highest measured constants, those of Nb₂O₅, SrTa₂O₆, LaLuO₃ and a bismuth borate.", "electronic_dielectric_constant": 2.23, "static_dielectric_constant": 4.22, "mean_born_charges_e": {"O": -1.57, "P": 3.39, "Si": 3.31}}, "run_times": ["r²SCAN+rVV10 relaxation, perturbation theory with a field and Allen–Feldman sums in our DFT code, 6 runs (96 to 103 atoms): 384 to 505 s each on 16 vCPUs (AMD EPYC)."]}